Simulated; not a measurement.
{"layers_of": "C6H6", "formula": "C6H6", "series": "Only the coverage changes.", "abbreviations": {"C6H6": "benzene, C6H6"}, "face": "hexagonal MoSi₂(10-11)", "about": "Part of a network of reactions for the thermal atomic layer deposition of MoSi2 on itself. The slab was cut from the crystal at rev-vdW-DF2's lattice (a = 4.612, c = 6.600 Å), and is 6.8 Å thick, with its lowest 45% of atoms held and Si outermost. In rev-vdW-DF2 it had the lowest surface energy, by only 0.7%, of 24 endings of 6 low-index faces that aren't polar, each in its smallest cell, at chemical potentials midway between those of the film's equilibria with its two neighbouring solids. In rev-vdW-DF2's tests of this slab with Cl, CO and an adatom, a finer k-mesh than the energies' moved an energy of adsorption by up to 0.02 eV (1.5%), a wider cell (where the site was the same) by 0.02 eV (1.3%), and more held layers by 0.03 eV (2.0%), where the percentages are of those energies' mean size. The solid MoSi2 of a cycle's reactions is the usual form, against which this one's static energy is +0.028 eV an atom in rev-vdW-DF2. The film is taken to be this form of the crystal, though it may grow in another, or be amorphous.", "method": "Plane-wave PAW DFT in our DFT code. rev-vdW-DF2 made the structures and vibrations, from starts that learned potentials proposed, and r²SCAN+rVV10, optB88-vdW and RPBE are single points on those structures. optB88-vdW is close kin to rev-vdW-DF2, so their agreement shows little. RPBE has no dispersion, so it binds large fragments too weakly, to the slab and to each other. A star marks what is adsorbed. Energies are electronic, with no zero-point energy unless they say so. PET-MAD ran with D3 dispersion. The slab is Mo30Si70, with its lowest 45 atoms held, in a cell of 1.78 nm² by 27.5 Å, with a dipole correction. Its k-mesh is 2×2 shifted for structures and 2×2 shifted for energies, which are extrapolated from a Gaussian smearing of 0.2 eV. Each energy had a search for lower electronic states. rev-vdW-DF2's also tested for a magnet, and the other methods have spin only where it found one. Each layer is the lowest that was found with every copy whole and touching the slab, and with no atom of the slab over about 1.8 Å from its site. It has to repeat with the cell, so an order that doesn't fit is missed. Copies may not come within bonding distance, of about 1.25 single bonds, except by metal, Si or B atoms, or as bare P. Nothing here tests a layer against breaking up, or against a compound of the film. The cell holds only a few copies, and some counts can't pack evenly in it. So where the binding jumps, and by how much, depends on the cell as well as on the ligand. ", "known_errors": ["Against 9 binding energies of H, O and small molecules on Ru, Rh and Ir, derived from measurements, the mean absolute error was 0.33 eV (29% of the mean size) in rev-vdW-DF2, 0.49 (43%) in r²SCAN+rVV10, 0.33 (29%) in optB88-vdW and 0.29 (25%) in RPBE. In rev-vdW-DF2, all of them were too strong. RPBE's error is mostly that of NH₃ and two alkanes, which it binds too weakly or not at all. In rev-vdW-DF2, 7 differences between them of over 0.2 eV (0.61 on average) were 25% off, and 100% had the right sign. So rev-vdW-DF2 missed our pass mark (0.2 eV and 25%, with differences under 50% off and 85% right in sign). Trends between faces are barely tested. No measured case had a halogen, a precursor or a large ligand, or was on Mo or a compound.", "Against the 7 densest layers seen in vacuum on Ru and Rh, the mean absolute error was 0.10 of a layer (17% of the mean size) in rev-vdW-DF2, 0.14 (23%) in r²SCAN+rVV10, 0.10 (17%) in optB88-vdW and 0.08 (14%) in RPBE. Ours end where one more molecule binds by under 30 kT, partly at assumed temperatures, and Cl's and Br's were 56% and 31% too dense in rev-vdW-DF2, though slow sticking may limit the measured ones. Against 2 measured falls of binding with coverage on Ru, the mean absolute error was 0.18 eV (41% of the mean size) in rev-vdW-DF2, 0.15 (34%) in r²SCAN+rVV10, 0.18 (40%) in optB88-vdW and 0.07 (16%) in RPBE. So rev-vdW-DF2 met our pass mark (20% in the layers, and 0.2 eV and 50% in the falls). No measured case was of a large ligand, or on Mo or a compound.", "For 42 random fragments and faces, a search twice as long from another seed differed by 0.010 eV a copy on average over 216 counts (4% of their mean change with coverage), and 0.24 at worst, where no atom of the slab had moved by over 0.8 Å. Where one had, it was 0.037 eV a copy on average over 69 counts (11% of their mean change with coverage), and 0.23 at worst.", "In 54 random cases with no spin in the narrower cells, VASP's r²SCAN+rVV10 gave the changes in a copy's mean energy with coverage within 0.011 eV of this program's on average (2.4% of their mean size), and 0.05 eV at worst."], "search": "At each count the learned potential PET-MAD began 64 to 96 relaxations, of ordered and random arrangements and of changes to the lowest. Another learned potential also ranked the lowest, with short anneals. DFT relaxed up to 5 of each count, and a lower one may exist.", "reaction": "C6H6(g) → C6H6*", "how_to_read": "A further copy's energy is the mean for those added since the row before. Structures have z from the clean slab's highest atom, and leave out H. Distances between copies leave out H.", "clean_face_in_rev-vdW-DF2": {"sides_Å": [[13.87, 0.0], [-5.29, 12.82]], "repeats_of_its_smallest_cell": 5, "work_function_eV": 5.08, "highest_atoms_Å": "Si 0.94 11.81 -2.24; Si 2.40 1.55 -2.24; Si 4.78 9.24 -2.24; Si 8.61 6.68 -2.24; Si -1.43 4.11 -2.24; Mo -0.49 9.65 -2.36; Mo -4.32 12.22 -2.36; Mo 3.34 7.09 -2.36; Mo 7.18 4.52 -2.36; Mo 11.01 1.96 -2.36; Mo 6.53 1.48 -1.66; Mo 2.70 4.04 -1.66; Mo 5.07 11.74 -1.66; Mo 8.91 9.17 -1.66; Mo -1.13 6.61 -1.66; Mo 2.44 9.90 -1.22; Mo -1.39 12.47 -1.22; Mo 6.28 7.34 -1.22; Mo 10.11 4.78 -1.22; Mo 0.07 2.21 -1.22; Si 8.73 2.70 -1.00; Si 4.89 5.26 -1.00; Si 12.56 0.13 -1.00; Si -2.77 10.39 -1.00; Si 1.06 7.83 -1.00; Si 2.75 12.37 -0.60; Si 4.20 2.11 -0.60; Si 6.58 9.81 -0.60; Si 10.41 7.24 -0.60; Si 0.37 4.68 -0.60; Si 6.42 3.56 0.00; Si 2.58 6.12 0.00; Si 10.25 0.99 0.00; Si 8.79 11.25 0.00; Si -1.25 8.68 0.00; Si 0.20 10.64 -0.01; Si 1.66 0.38 -0.01; Si 4.04 8.08 -0.01; Si 7.87 5.51 -0.01; Si 11.70 2.95 -0.01"}, "layers": [{"copies": 1, "per_nm²": 0.6, "each_further_copy_eV": {"rev-vdW-DF2": -0.5, "r²SCAN+rVV10": -0.52, "optB88-vdW": -0.6, "RPBE": 0.23, "range": "0.83 eV, 179% of their mean size (0.10 eV without RPBE)", "signs": "differ, but only by RPBE's"}, "in_rev-vdW-DF2": {"copies_by_their_bonds": {"no bond to the slab": 1}, "mean_bader_charge_e": 0.0, "work_function_eV": 4.92, "largest_move_of_a_slab_atom_Å": 0.02, "structure_Å": "C 10.20 9.44 2.98; C 8.92 9.99 3.07; C 7.79 9.17 3.03; C 7.94 7.79 2.92; C 9.22 7.23 2.85; C 10.35 8.05 2.87"}}, {"copies": 2, "per_nm²": 1.1, "each_further_copy_eV": {"rev-vdW-DF2": -0.51, "r²SCAN+rVV10": -0.51, "optB88-vdW": -0.62, "RPBE": 0.22, "range": "0.84 eV, 181% of their mean size (0.11 eV without RPBE)", "signs": "differ, but only by RPBE's"}, "mean_of_all_copies_eV": {"rev-vdW-DF2": -0.5, "r²SCAN+rVV10": -0.52, "optB88-vdW": -0.61, "RPBE": 0.22}, "in_rev-vdW-DF2": {"copies_by_their_bonds": {"no bond to the slab": 2}, "to_the_nearest_other_copy_Å": "4.57", "mean_bader_charge_e": 0.0, "work_function_eV": 4.8, "largest_move_of_a_slab_atom_Å": 0.02, "structure_Å": "C 12.45 8.37 3.49; C 11.44 9.34 3.43; C 10.16 8.99 3.00; C 9.88 7.67 2.64; C 10.88 6.70 2.70; C 12.17 7.05 3.13; C 6.13 0.47 2.82; C 6.93 1.58 3.08; C 6.34 2.84 3.22; C 4.96 2.99 3.09; C 4.16 1.88 2.83; C 4.75 0.61 2.70"}}, {"copies": 3, "per_nm²": 1.7, "each_further_copy_eV": {"rev-vdW-DF2": -0.54, "r²SCAN+rVV10": -0.55, "optB88-vdW": -0.68, "RPBE": 0.26, "range": "0.94 eV, 185% of their mean size (0.14 eV without RPBE)", "signs": "differ, but only by RPBE's"}, "mean_of_all_copies_eV": {"rev-vdW-DF2": -0.52, "r²SCAN+rVV10": -0.53, "optB88-vdW": -0.63, "RPBE": 0.23}, "in_rev-vdW-DF2": {"copies_by_their_bonds": {"no bond to the slab": 3}, "to_the_nearest_other_copy_Å": "3.88 to 4.35", "mean_bader_charge_e": -0.01, "work_function_eV": 4.77, "largest_move_of_a_slab_atom_Å": 0.02, "structure_Å": "C 10.05 0.54 3.73; C 9.81 -0.77 3.30; C 8.58 -1.11 2.75; C 7.58 -0.14 2.62; C 7.82 1.18 3.04; C 9.06 1.51 3.59; C 10.41 8.11 2.94; C 9.45 7.09 2.94; C 8.09 7.41 3.02; C 7.69 8.74 3.10; C 8.65 9.76 3.10; C 10.01 9.45 3.02; C 0.51 5.01 2.78; C -0.83 4.63 2.90; C -1.16 3.28 3.07; C -0.16 2.31 3.11; C 1.18 2.69 2.99; C 1.52 4.04 2.83"}}, {"copies": 4, "per_nm²": 2.2, "each_further_copy_eV": {"rev-vdW-DF2": -0.55, "r²SCAN+rVV10": -0.57, "optB88-vdW": -0.71, "RPBE": 0.24, "range": "0.95 eV, 184% of their mean size (0.16 eV without RPBE)", "signs": "differ, but only by RPBE's"}, "mean_of_all_copies_eV": {"rev-vdW-DF2": -0.52, "r²SCAN+rVV10": -0.54, "optB88-vdW": -0.65, "RPBE": 0.23}, "in_rev-vdW-DF2": {"copies_by_their_bonds": {"no bond to the slab": 4}, "to_the_nearest_other_copy_Å": "3.65 to 3.96", "mean_bader_charge_e": -0.01, "work_function_eV": 4.7, "largest_move_of_a_slab_atom_Å": 0.02, "structure_Å": "C 3.46 10.92 3.34; C 4.61 11.22 2.62; C 5.59 12.05 3.17; C 5.41 12.58 4.45; C 4.26 12.28 5.17; C 3.28 11.45 4.62; C -1.22 4.41 2.93; C 0.05 4.96 2.75; C 1.18 4.15 2.82; C 1.04 2.78 3.06; C -0.23 2.23 3.24; C -1.36 3.04 3.18; C 7.90 3.05 3.57; C 6.78 3.84 3.87; C 5.50 3.37 3.59; C 5.33 2.11 3.01; C 6.45 1.32 2.72; C 7.73 1.79 2.99; C 9.24 7.07 2.86; C 10.36 7.91 2.88; C 10.19 9.29 3.02; C 8.91 9.82 3.14; C 7.79 8.98 3.12; C 7.96 7.61 2.98"}}, {"copies": 5, "per_nm²": 2.8, "each_further_copy_eV": {"rev-vdW-DF2": -0.4, "r²SCAN+rVV10": -0.45, "optB88-vdW": -0.55, "RPBE": 0.18, "range": "0.73 eV, 185% of their mean size (0.15 eV without RPBE)", "signs": "differ, but only by RPBE's"}, "mean_of_all_copies_eV": {"rev-vdW-DF2": -0.5, "r²SCAN+rVV10": -0.52, "optB88-vdW": -0.63, "RPBE": 0.22}, "in_rev-vdW-DF2": {"copies_by_their_bonds": {"no bond to the slab": 5}, "to_the_nearest_other_copy_Å": "3.69 to 3.76", "mean_bader_charge_e": -0.02, "work_function_eV": 4.68, "largest_move_of_a_slab_atom_Å": 0.02, "structure_Å": "C 6.07 11.78 2.79; C 6.71 12.99 3.07; C 6.08 13.93 3.89; C 4.82 13.65 4.43; C 4.19 12.43 4.16; C 4.82 11.50 3.33; C -1.23 4.83 4.40; C -0.78 4.25 5.59; C 0.25 3.31 5.56; C 0.83 2.95 4.34; C 0.39 3.53 3.15; C -0.64 4.48 3.18; C 6.74 3.10 3.50; C 5.63 3.95 3.59; C 4.37 3.50 3.19; C 4.21 2.20 2.71; C 5.32 1.35 2.62; C 6.58 1.80 3.01; C 10.73 7.76 2.84; C 10.40 9.11 3.01; C 9.07 9.49 3.17; C 8.06 8.52 3.17; C 8.38 7.17 3.00; C 9.72 6.79 2.84; C -0.02 8.35 4.74; C 0.96 8.07 3.78; C 1.57 9.11 3.08; C 1.21 10.43 3.33; C 0.23 10.72 4.29; C -0.38 9.68 4.99"}}, {"copies": 6, "per_nm²": 3.4, "each_further_copy_eV": {"rev-vdW-DF2": -0.52, "r²SCAN+rVV10": -0.54, "optB88-vdW": -0.7, "RPBE": 0.35, "range": "1.05 eV, 199% of their mean size (0.18 eV without RPBE)", "signs": "differ, but only by RPBE's"}, "mean_of_all_copies_eV": {"rev-vdW-DF2": -0.5, "r²SCAN+rVV10": -0.52, "optB88-vdW": -0.64, "RPBE": 0.24}, "in_rev-vdW-DF2": {"copies_by_their_bonds": {"no bond to the slab": 6}, "to_the_nearest_other_copy_Å": "3.61 to 3.67", "mean_bader_charge_e": -0.02, "work_function_eV": 4.61, "largest_move_of_a_slab_atom_Å": 0.03, "structure_Å": "C 6.85 7.37 5.32; C 5.95 8.35 5.73; C 4.91 8.75 4.89; C 4.79 8.17 3.62; C 5.70 7.20 3.21; C 6.73 6.79 4.06; C 8.17 10.04 3.15; C 8.45 11.25 3.80; C 9.77 11.61 4.07; C 10.82 10.77 3.69; C 10.54 9.55 3.05; C 9.22 9.20 2.77; C 4.68 12.34 3.18; C 5.00 13.64 3.58; C 4.04 14.65 3.51; C 2.76 14.36 3.04; C 2.43 13.06 2.64; C 3.39 12.05 2.71; C 4.31 3.81 3.14; C 4.17 2.44 2.95; C 2.90 1.86 2.84; C 1.77 2.67 2.91; C 1.90 4.04 3.11; C 3.17 4.62 3.23; C 10.69 5.37 5.53; C 11.60 4.34 5.75; C 12.31 3.79 4.67; C 12.09 4.28 3.38; C 11.17 5.31 3.16; C 10.48 5.86 4.24; C 0.32 9.52 5.62; C -0.17 8.22 5.71; C -0.04 7.34 4.63; C 0.57 7.78 3.45; C 1.07 9.08 3.36; C 0.94 9.95 4.45"}}, {"copies": 7, "per_nm²": 3.9, "each_further_copy_eV": {"rev-vdW-DF2": -0.16, "r²SCAN+rVV10": -0.31, "optB88-vdW": -0.2, "RPBE": 0.77, "range": "1.08 eV, 300% of their mean size (0.15 eV without RPBE)", "signs": "differ, but only by RPBE's"}, "mean_of_all_copies_eV": {"rev-vdW-DF2": -0.45, "r²SCAN+rVV10": -0.49, "optB88-vdW": -0.58, "RPBE": 0.32}, "in_rev-vdW-DF2": {"copies_by_their_bonds": {"no bond to the slab": 6, "C to 1 Si (×2)": 1}, "bonds_to_the_slab_Å": {"C–Si": "1.97 to 2.05"}, "to_the_nearest_other_copy_Å": "3.46 to 3.74", "mean_bader_charge_e": -0.14, "work_function_eV": 4.39, "largest_move_of_a_slab_atom_Å": 0.28, "structure_Å": "C 5.25 4.96 4.56; C 6.31 5.58 5.22; C 6.51 6.96 5.08; C 5.64 7.71 4.28; C 4.59 7.08 3.61; C 4.39 5.71 3.75; C 8.84 10.00 4.93; C 9.91 10.73 5.44; C 11.04 10.96 4.65; C 11.11 10.45 3.36; C 10.04 9.70 2.85; C 8.90 9.49 3.63; C 4.89 12.08 4.67; C 3.74 11.61 5.31; C 2.83 10.81 4.61; C 3.07 10.49 3.27; C 4.22 10.96 2.64; C 5.14 11.75 3.34; C 5.10 0.96 5.38; C 5.47 0.58 4.09; C 4.65 0.89 3.01; C 3.45 1.59 3.22; C 3.08 1.97 4.51; C 3.91 1.65 5.59; C 13.45 1.23 5.46; C 13.57 0.84 4.13; C 13.52 1.79 3.11; C 13.36 3.15 3.43; C 13.25 3.54 4.77; C 13.29 2.58 5.78; C -2.13 7.11 4.39; C -1.30 7.60 5.40; C 0.08 7.70 5.18; C 0.62 7.31 3.95; C -0.22 6.83 2.94; C -1.59 6.72 3.16; C 8.70 5.34 2.63; C 7.47 5.18 1.83; C 6.89 3.77 1.76; C 7.80 2.69 2.21; C 8.99 2.94 2.81; C 9.43 4.29 3.06"}}], "denser_layers": "With 8 copies PET-MAD's relaxations left no such layer: a copy rose out of contact with the slab (58 starts); two copies came within bonding distance (3 starts); one of the slab's atoms left its site (2 starts); a copy broke up (1 start). DFT didn't try that count. So the last row is where the search ended, and a real layer may saturate before or after it.", "whether_the_methods_agree_on_further_copies": {"margin_eV": 0.05, "on_each_member's_sign": {"agree": 0, "disagree": 7}, "on_each_pair's_order": {"agree": 6, "disagree": 5, "too_close_to_tell": 10}}, "run_times": ["a search for a fragment's layers with the learned potential PET-MAD (220 atoms): 8,973 s on 16 vCPUs (Intel Xeon).", "anneals by molecular dynamics, and relaxations with a learned potential, and not DFT, 7 runs (112 to 184 atoms): 44 to 127 s each on one shared H100.", "relaxations with a learned potential, and not DFT, 7 runs (112 to 184 atoms): 1 to 3 s each on one shared H100.", "rev-vdW-DF2 relaxation of a slab in our DFT code, 31 runs (100 to 184 atoms): 129 to 1,523 s each on 16 vCPUs (AMD EPYC, Intel Xeon).", "rev-vdW-DF2 single point on a slab in our DFT code, with a search for lower electronic states, 9 runs (100 to 184 atoms): 29 to 445 s each on 16 vCPUs (AMD EPYC, Intel Xeon).", "r²SCAN+rVV10 single point on a slab in our DFT code, with a search for lower electronic states, 8 runs (100 to 184 atoms): 106 to 511 s each on 16 vCPUs (AMD EPYC, Intel Xeon).", "optB88-vdW single point on a slab in our DFT code, with a search for lower electronic states, 8 runs (100 to 184 atoms): 38 to 172 s each on 16 vCPUs (AMD EPYC, Intel Xeon).", "RPBE single point on a slab in our DFT code, with a search for lower electronic states, 8 runs (100 to 184 atoms): 30 to 60 s each on 16 vCPUs (AMD EPYC, Intel Xeon)."]}